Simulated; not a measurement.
{"formula": "Ag2SiSe3", "space_group": "Cmc2_1", "property": "relaxed structure and formation energy", "method": {"name": "r²SCAN+rVV10", "program": "dft", "known_error": "On compounds with a large volume per atom in our tests, it missed measured formation enthalpies by 0.06 eV per atom and volumes by 1.7% on average. Its competing phases and elements may have used any of our builds. Put on one zero, their energies agreed within 0.13 meV per atom in nine of ten, but about one magnetic run in fifty ended in another state."}, "notes": ["The hull is built from a list of measured and predicted phases of these elements, in the same method. Most of those were relaxed by a learned potential and then loosely by DFT, which in a few left the potential's cell as it was.", "In our tests the cohesive energies of 22 transition metals missed by 0.4 eV per atom on average, and a compound carries its elements' errors in proportion.", "A label such as Se1 counts that element's sites, in the structure's order.", "The formation energy is relative to fcc Ag, diamond Si and trigonal Se.", "r²SCAN+rVV10 puts Cu's and Ag's filled d levels too high, so such a compound's gap is typically 0.6 to 1.1 eV too narrow, and can close."], "values": {"formation_energy_eV_per_atom": -0.293, "energy_above_hull_meV_per_atom": 40, "cohesive_energy_eV_per_atom": 3.5, "band_gap_eV": 0.92, "gap_is_direct": false, "least_direct_gap_eV": 1.24, "density_g_per_cm3": 5.5, "volume_Å3_per_atom": 24.17, "magnetic_order": "none", "dimensions_of_bonding": 3, "is_polar": true, "nearest_neighbours_Å": {"Si–Se": 2.23, "Ag–Se": 2.59}, "neighbours": {"Ag": "4 Se at 2.59 to 2.74 Å [AgSe₄, with angles of 97 to 121°]", "Si": "4 Se (2 at 2.23, 1 at 2.33 and 1 at 2.40 Å) [SiSe₄ tetrahedron, angles 105 to 118°]", "Se1": "2 Si at 2.33 and 2.40 Å (117° apart) and 2 Ag at 2.67 Å", "Se2": "1 Si at 2.23 Å and 3 Ag (1 at 2.59, 1 at 2.61 and 1 at 2.74 Å)"}, "shortest_distances_of_other_pairs_Å": {"Ag–Ag": 3.42, "Ag–Si": 3.83}, "lowest_mixture_of_other_formulas": [{"formula": "Ag8SiSe6", "space_group": "Pmn2_1", "share_of_atoms": 0.625, "formation_energy_eV_per_atom": -0.23, "structure_is_from": "Alexandria"}, {"formula": "SiSe2", "space_group": "P2_1/c", "share_of_atoms": 0.375, "formation_energy_eV_per_atom": -0.504, "structure_is_by_analogy": true}], "energy_above_that_mixture_meV_per_atom": 40}, "structure": {"cell": {"a": 11.922, "b": 7.333, "c": 6.635}, "sites": [["Ag", "8b", 0.1435, 0.1347, 0], ["Si", "4a", 0, 0.3433, 0.4625], ["Se", "4a", 0, 0.3645, 0.8232], ["Se", "8b", 0.1601, 0.2025, 0.3851]], "relaxed_in": "r²SCAN+rVV10", "before_relaxation": {"source": "a calculated one, made by putting other elements into a structure from the Materials Project or the Crystallography Open Database and relaxing it with the learned potential PET-OMat", "space_group": "Cmc2_1", "cell": {"a": 12.337, "b": 7.342, "c": 6.752}, "sites": [["Ag", "8b", 0.1504, 0.142, 0], ["Si", "4a", 0, 0.3435, 0.4646], ["Se", "4a", 0, 0.3593, 0.8268], ["Se", "8b", 0.1566, 0.2009, 0.3856]]}}, "notes_on_the_results": {"notes": ["DFT reaches this structure both by itself and after a learned potential has taken the relaxation's first steps. No distortion of lower symmetry was looked for, except any that an order of spins or orbitals brings, so the crystal may be unstable against one.", "Through its 4 Se, Ag shares corners with 7 Ag (Ag–Se–Ag 80 to 115°) and 5 Si. Through its 4 Se, Si shares corners with 10 Ag and 2 Si (Si–Se–Si 117°).", "Another structure of this formula, one built by analogy with a form of Ag₂SiS₃, in space group P2_1/c, lies 18 meV per atom below the crystal. That structure has a formation energy of −0.311 eV per atom and 23.7 Å³ per atom, and is listed with 24 atoms in its primitive cell. On its own mesh of k-points, that structure's gap is 1.1 eV in r²SCAN+rVV10.", "The SiSe₂ in the mixture lies 15 meV per atom below a measured form, which is in space group Ibam (COD 2107125).", "No moments survive from a start with parallel spins.", "The band gap is indirect, from the zone-boundary point k = (1, 0, 0) to Γ. The least direct gap lies at Γ. Here k is in the reciprocal axes of the conventional cell."]}, "run_times": {"relaxation_and_ground_state": ["The learned potential PET-MAD, first guess at the structure, which DFT may not use (12 atoms): 9 s on 4 vCPUs (Intel Xeon).", "r²SCAN+rVV10 single point, 3 runs (12 atoms): from 15 s to 24 s (both of those: 36 k-points, spin-polarised) on 4 vCPUs (Intel Xeon 6975P-C), summing to 62 s.", "r²SCAN+rVV10 single point (12 atoms, 192 k-points): 13 s on 16 vCPUs (AMD EPYC).", "r²SCAN+rVV10 relaxation, 2 runs (12 atoms): 19 s (36 k-points, 6 steps) and 53 s (72 k-points, 7 steps) on 4 vCPUs (Intel Xeon 6975P-C).", "r²SCAN+rVV10 single point with band energies, 2 runs (12 atoms, 96 k-points): 15 s (bands at 8 k-points) and 1.8 min (bands at 93 k-points) on 4 vCPUs.", "Together these used 21 vCPU-minutes."]}}